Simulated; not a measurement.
{"formula": "CoNiAs", "space_group": "Pnma", "property": "orbital make-up of the electronic states", "method": {"name": "r²SCAN, with Löwdin's projections of the states", "program": "our DFT code", "known_error": "In our tests on 61 crystals, our DFT code and VASP agreed within 0.05 eV on a centre and 1 point on a share nine times in ten, but another choice of orbitals often changes a share by 10 to 60% of itself, and typically moves a centre by 0.1 eV, or by 0.3 for an early metal's d and 0.7 for a metal's p."}, "notes": ["Our DFT code projects the states on free atoms' orbitals, made orthogonal by Löwdin's method, and our own script averages over energy, so counts and shares are approximate.", "A shell's centre is the mean energy of the middle 80% of its filled states, over all its element's atoms, and its marks are the means around their 10% and 90% points. Its count includes its share of the bonds, so a formally empty shell has one too.", "Energies are from the Fermi level, and states are counted down to −12 eV, or −17 for As 4s and As 4p. A shell may have gaps between its marks, so its centre is a mean and needn't be a level. Weight in a distant band can pull a mark far out, and the centre too.", "Densities of states are of both spins, and are converged to about 5%, except beside narrow peaks and in dips. Those at the Fermi level are averaged over about 0.1 eV, so beside a steep edge they take in its tail.", "The rest of the states lies in shells that aren't named, such as most elements' outer s, or in no orbital, as between the atoms. Most metals' empty p shells aren't projected on, so their neighbours' counts and shares take in part of that weight.", "The remaining notes are on the crystal's structure and ground state.", "r²SCAN puts the magnetic metals Cr, Fe and Co too low in energy beside many of their compounds, so one that has been made can seem unstable, most of all where that element is among its competing phases."], "caution": "The crystal's structure or ground state is in some doubt; see the notes after the results.", "structure": {"cell": {"a": 6.065, "b": 3.495, "c": 6.784}, "sites": [["Co", "4c", 0.1361, 0.25, 0.067], ["Ni", "4c", 0.036, 0.25, 0.6601], ["As", "4c", 0.2592, 0.25, 0.3738]], "relaxed_in": "r²SCAN", "starting_structure": "a guess, made by putting other elements into another crystal's structure, and relaxing or resizing it with learned potentials"}, "values": {"filled_shells": {"Co 3d": {"electrons_per_atom": 8.0, "centre_eV": -1.8, "lower_mark_eV": -4.3, "upper_mark_eV": -0.5}, "Ni 3d": {"electrons_per_atom": 8.9, "centre_eV": -1.78, "lower_mark_eV": -3.6, "upper_mark_eV": -0.6}, "As 4s": {"electrons_per_atom": 1.6, "centre_eV": -12.72, "lower_mark_eV": -13.7, "upper_mark_eV": -9.0}, "As 4p": {"electrons_per_atom": 3.8, "centre_eV": -5.26, "lower_mark_eV": -7.2, "upper_mark_eV": -2.8}}, "states_at_the_fermi_level_per_eV_per_atom": 0.3, "mean_states_per_eV_per_atom_in_ranges_from_the_fermi_level": {"−1.5 to 0 eV": 1.76, "−0.3 to 0 eV": 0.87, "0 to 0.3 eV": 0.16, "0 to 1.5 eV": 0.44}, "shares_at_the_fermi_level_percent": {"Co 3d": 48, "Ni 3d": 33, "As 4p": 12, "As 4s": 2, "the rest": 5}, "states_at_the_fermi_level_per_eV_per_atom_of_its_element": {"Co 3d": 0.43, "Ni 3d": 0.3, "As 4s": 0.016, "As 4p": 0.11}}, "ground_state": {"method": "r²SCAN", "program": "our DFT code", "energy_above_hull_meV_per_atom": 86, "magnetic_order": "none"}, "notes_on_the_results": {"notes": ["Within 1.5 eV of the Fermi level the density of states, per eV and atom and averaged over about 0.1 eV, is highest (2.66) at the lower end of that range. Within 1.5 eV of the Fermi level it is lowest (0.15) at +0.15 eV.", "The remaining notes are on the crystal's structure and ground state.", "Another structure of this formula, one from OQMD in space group P4/nmm, lies 14 meV per atom below the crystal."]}, "run_times": {"this_property": ["Our DFT code, r²SCAN single point with density of states (12 atoms, 360 k-points, 2,090-point k-mesh for the density of states): 73 s on 16 vCPUs (Intel Xeon)."]}}